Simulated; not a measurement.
{"subject": "Segregation of Zr to the coincidence interface of Rh(111) with Ti-terminated TiN(111)", "series": ["Guests at the coincidence interface of Rh(111) with Ti-terminated TiN(111), in which the guest changes", "Zr at the interfaces of Rh (fcc), in which the other material or the faces that meet changes"], "method": "Plane-wave PAW r²SCAN, at a cutoff of 510 eV, with no spin–orbit coupling, zero-point energy or entropy. The periodic cell has 187 sites and one guest for every 1.00 nm² of the interface, 10.7 Å from its images. Its size is fixed, and its second interface, whose atoms are held, is 13.2 Å away across the Rh. The learned potential PET-MAD proposed forms at the interface from 27 starts. r²SCAN relaxed 7 of those forms, mostly the likeliest to be lowest. The perfect crystal, in a cell of 108 sites, was searched likewise. The starts had the guest both on sites and in holes, and an atom that it replaces goes to the perfect crystal. A guest beside a vacancy wasn't tried, and a large one may lie lower there. Nor was it tried on the sites of the TiN or inside that, where it may lie lower. Relaxations ran to 0.015 eV/Å, looser than the program's default, on 4 k-points with a Gaussian smearing of 0.25 eV. Each energy is a single point on 25 k-points, at a smearing of 0.15 eV, with a search for lower electronic states, extrapolated to no smearing. In those the program solves a few k-points and interpolates to the rest, which isn't its default, and the search's trials take a coarser mesh. The other cells' meshes are about as dense. The other methods are such single points on r²SCAN's lowest structures, scaled to their own volume of Rh: PBEsol (480 eV, lengths × 0.9943) and RPBE (480 eV, lengths × 1.0142). Neighbours are an element's atoms up to 1.25 times as far as its nearest. A segregation energy is a form's energy less that of the guest's lowest form in the perfect crystal, so a negative one means that the interface binds it. Whether the guest would dissolve or precipitate isn't tested.", "known_errors": "In our tests on 6 cases at interfaces, twice the area moved the lowest segregation energy by 0.04 eV on average (8% of the mean size, and at most 0.11 eV), and the change in the work of separation by 0.07 eV on average (8% of the mean size, and at most 0.18 eV). Harder searches on other potentials found a form over 0.05 eV lower, in the bulk or at the interface, in none of 20 random cases, and on the faces in 4 of 20. None of those tests had a compound wire or SiO2. ", "lab_check": "Too few measurements could be compared to pass or fail our segregation energies at interfaces. Against the only one, a loosely measured enthalpy at Al's interface with Al₂O₃, r²SCAN bound the guest too weakly, by 57% of the measured size.", "clean_interface": {"method": "r²SCAN", "surface_cells_of_wire_and_partner": [16, 13], "angle_between_their_shortest_lattice_vectors_deg": 13.9, "wire_strain_percent": 0, "partner_principal_strains_percent": [-0.4, -0.4], "wire_thickness_A": 13.2, "partner_thickness_A": 9.4, "wire_atoms_in_a_full_layer": 16, "wire_atoms_added_at_the_interface": 0, "wires_outer_layers": [{"atoms": 16, "spacing_from_the_partners_first_layer_A": 2.15}], "pairs_across_the_interface": {"Rh-N": {"shortest_A": 3.32}, "Rh-Ti": {"shortest_A": 2.34, "within_3.62_A": {"pairs_per_nm2": 54.0, "mean_A": 2.91}}}, "work_of_separation_J_m2": 5.56, "work_of_parting_one_layer_within_the_wire_J_m2": 3.4, "found_by": "learned potentials' searches over translations and the number of the wire's atoms, with the lowest forms relaxed in r²SCAN. The orientation and termination were chosen, and the interface was kept sharp."}, "in_the_perfect_crystal": [{"form": "in place of Rh", "r²SCAN": {"site_without_the_guest": {"neighbours": "12 Rh at a mean 2.69 Å", "Voronoi_volume_A3": 13.7}, "guest_to_neighbours_A": {"Rh": [2.72, 2.72, 2.72, 2.72, 2.72, 2.72, 2.72, 2.72, 2.72, 2.72, 2.72, 2.72]}, "guest_Voronoi_volume_A3": 14.2, "largest_move_of_the_host_A": 0.04, "guest_Bader_charge_e": 1.73, "guest_Hirshfeld_moment_muB": 0.0}, "PBEsol": {"guest_Hirshfeld_moment_muB": 0.0}, "RPBE": {"guest_Hirshfeld_moment_muB": 0.0}}], "at_the_interface": [{"form": "in place of Rh, 3.3 Å from the plane", "such_places_per_nm2": 3.0, "r²SCAN": {"site_without_the_guest": {"neighbours": "12 Rh at a mean 2.70 Å", "Voronoi_volume_A3": 13.9}, "guest_to_neighbours_A": {"Rh": [2.69, 2.71, 2.71, 2.71, 2.72, 2.73, 2.73, 2.75, 2.77, 2.78, 2.78, 2.8]}, "guest_Voronoi_volume_A3": 14.5, "largest_move_of_the_host_A": 0.08, "guest_Bader_charge_e": 1.71, "guest_Hirshfeld_moment_muB": 0.0, "segregation_energy_eV": 0.04}, "PBEsol": {"guest_Hirshfeld_moment_muB": 0.0}, "RPBE": {"guest_Hirshfeld_moment_muB": 0.0}}, {"form": "in place of Rh, 3.3 Å from the plane", "such_places_per_nm2": 3.0, "r²SCAN": {"site_without_the_guest": {"neighbours": "12 Rh at a mean 2.71 Å", "Voronoi_volume_A3": 14.0}, "guest_to_neighbours_A": {"Rh": [2.7, 2.71, 2.71, 2.72, 2.73, 2.74, 2.75, 2.76, 2.77, 2.78, 2.79, 2.8]}, "guest_Voronoi_volume_A3": 14.6, "largest_move_of_the_host_A": 0.09, "guest_Bader_charge_e": 1.72, "guest_Hirshfeld_moment_muB": 0.0, "segregation_energy_eV": 0.05}}, {"form": "in place of Rh, 3.3 Å from the plane", "such_places_per_nm2": 3.0, "r²SCAN": {"site_without_the_guest": {"neighbours": "12 Rh at a mean 2.71 Å", "Voronoi_volume_A3": 14.0}, "guest_to_neighbours_A": {"Rh": [2.69, 2.71, 2.72, 2.72, 2.75, 2.75, 2.76, 2.76, 2.76, 2.77, 2.78, 2.81]}, "guest_Voronoi_volume_A3": 14.7, "largest_move_of_the_host_A": 0.1, "guest_Bader_charge_e": 1.72, "guest_Hirshfeld_moment_muB": 0.0, "segregation_energy_eV": 0.08}}, {"form": "in place of Rh, 3.4 Å from the plane", "such_places_per_nm2": 3.0, "r²SCAN": {"site_without_the_guest": {"neighbours": "12 Rh at a mean 2.70 Å", "Voronoi_volume_A3": 13.9}, "guest_to_neighbours_A": {"Rh": [2.68, 2.69, 2.71, 2.72, 2.72, 2.73, 2.75, 2.75, 2.75, 2.76, 2.77, 2.83]}, "guest_Voronoi_volume_A3": 14.5, "largest_move_of_the_host_A": 0.12, "guest_Bader_charge_e": 1.71, "guest_Hirshfeld_moment_muB": 0.0, "segregation_energy_eV": 0.14}}, {"form": "in place of Rh, 3.3 Å from the plane", "such_places_per_nm2": 3.0, "r²SCAN": {"site_without_the_guest": {"neighbours": "12 Rh at a mean 2.70 Å", "Voronoi_volume_A3": 13.9}, "guest_to_neighbours_A": {"Rh": [2.71, 2.71, 2.71, 2.72, 2.72, 2.73, 2.73, 2.75, 2.75, 2.76, 2.77, 2.78]}, "guest_Voronoi_volume_A3": 14.5, "largest_move_of_the_host_A": 0.14, "guest_Bader_charge_e": 1.71, "guest_Hirshfeld_moment_muB": 0.0, "segregation_energy_eV": 0.16}}, {"form": "in place of Rh, 3.4 Å from the plane (the tightest site)", "such_places_per_nm2": 1.0, "r²SCAN": {"site_without_the_guest": {"neighbours": "12 Rh at a mean 2.68 Å", "Voronoi_volume_A3": 13.7}, "guest_to_neighbours_A": {"Rh": [2.71, 2.71, 2.71, 2.72, 2.72, 2.72, 2.72, 2.72, 2.72, 2.75, 2.75, 2.75]}, "guest_Voronoi_volume_A3": 14.3, "largest_move_of_the_host_A": 0.08, "guest_Bader_charge_e": 1.7, "guest_Hirshfeld_moment_muB": 0.0, "segregation_energy_eV": 0.29}}, {"form": "in place of Rh, 1.1 Å from the plane (the roomiest site)", "such_places_per_nm2": 3.0, "r²SCAN": {"site_without_the_guest": {"neighbours": "2 Ti at a mean 2.62 Å, 9 Rh at a mean 2.71 Å and 2 N at a mean 3.71 Å", "Voronoi_volume_A3": 14.2}, "guest_to_neighbours_A": {"Rh": [2.56, 2.62, 2.65, 2.66, 2.67, 2.72, 2.73, 2.78, 2.84], "Ti": [2.81, 3.03, 3.38]}, "guest_Voronoi_volume_A3": 14.9, "largest_move_of_the_host_A": 0.12, "guest_Bader_charge_e": 1.48, "guest_Hirshfeld_moment_muB": 0.0, "segregation_energy_eV": 1.73}}], "lowest_form": {"segregation_energy_eV": {"r²SCAN": 0.04, "PBEsol": -0.04, "RPBE": 0.0}, "agreement": "In r²SCAN, PBEsol and RPBE the value is within 0.05 eV of zero."}, "cohesion": {"method": "The cell is parted between its two materials by 13 Å of vacuum, with a dipole correction, and relaxed. The change in the work of separation is the guest's energy on the faces less that in its lowest form at the interface (Rice and Wang's measure), so a positive one strengthens it and a negative one embrittles it. This is ideal brittle parting, with no plasticity, and it matters only as far as the guest gathers there. r²SCAN relaxed 3 of the potential's forms on the faces. The two materials stay joined at the cell's second interface.", "lab_check": "This sort missed its lab check, of the sign of a guest's effect on adhesion. With the guest in the lowest form that counted on either face, r²SCAN (in some cases r²SCAN+rVV10) had the right sign in 12 of 13 cases where it lowers a measured adhesion, and in 6 of 11 where it raises one (3 of 11 before we found values on oxides' faces unsound, and stopped counting them). With the guest kept on the wire's face those were 9 of 13 and 9 of 11. Most of the measurements are loose, and a bare face can be far more reactive than a real one.", "doubts": ["Some of these results are doubtful; see the notes after them."], "with_the_guest_on_the_face_of_the_wire": {"form": "in place of Rh, 0.2 Å beyond the outermost plane of the face of Rh", "r²SCAN": {"site_without_the_guest": {"neighbours": "9 Rh at a mean 2.68 Å"}, "guest_to_neighbours_A": {"Rh": [2.74, 2.74, 2.74, 2.74, 2.74, 2.74, 2.8, 2.8, 2.8]}, "largest_move_of_the_host_A": 0.06, "guest_Bader_charge_e": 1.66, "guest_Hirshfeld_moment_muB": 0.01, "change_in_work_function_eV": -0.19, "segregation_energy_eV": -0.31}, "PBEsol": {"guest_Hirshfeld_moment_muB": 0.0}, "RPBE": {"guest_Hirshfeld_moment_muB": 0.0}, "change_in_work_of_separation_eV_per_guest": {"r²SCAN": -0.35, "PBEsol": -0.39, "RPBE": -0.26}, "on_another_form": "In RPBE the change is that of another of r²SCAN's forms there, which lies lower in that method."}, "with_the_guest_on_the_face_of_the_other_material": {"form": "added, 2.1 Å beyond the outermost plane of the face of TiN", "r²SCAN": {"guest_to_neighbours_A": {"Ti": [2.76, 2.76, 2.77], "N": [3.75, 3.75, 3.75]}, "largest_move_of_the_host_A": 0.06, "guest_Bader_charge_e": -0.11, "guest_Hirshfeld_moment_muB": 1.57, "change_in_work_function_eV": -0.89}, "PBEsol": {"guest_Hirshfeld_moment_muB": 1.19}, "RPBE": {"guest_Hirshfeld_moment_muB": 1.41}}, "notes_on_the_results": {"doubts": ["In r²SCAN, PBEsol and RPBE, on the faces, the cell without the guest is magnetic, and the guest can change its moments.", "The clean Rh parts more easily within itself, so this isn't where the joint would break, and its own atoms may also gain by staying on the other face."]}}, "structure": {"about": "The lowest form at the interface, relaxed in r²SCAN, in Å, from the guest outwards. The interface is normal to z.", "cell": [[10.749, 0.0, 0.0], [-5.375, 9.309, 0.0], [5.375, -3.103, 22.64]], "atoms": "Zr 0.00 0.00 0.00; Rh 2.69 0.01 -0.07; Rh 1.31 2.37 -0.09; Rh -1.35 -2.34 -0.11; Rh -1.39 2.33 -0.09; Rh -1.30 -0.79 2.26; Rh 1.38 -2.35 -0.11; Rh -2.73 -0.01 -0.07; Rh 1.32 0.78 -2.28; Rh -0.01 -1.55 -2.29; Rh -0.02 1.58 2.28; Rh -1.37 0.77 -2.29; Rh 1.43 -0.82 2.26; Rh 0.06 -3.12 2.06; Rh 2.63 1.62 2.19; Rh -2.75 1.50 2.19; Rh 2.67 -1.55 -2.27; Rh -0.04 3.09 -2.27; Rh -2.71 -1.55 -2.27; Ti 0.34 -0.09 4.35; Rh -2.67 -3.02 2.18; Rh 3.96 2.35 -0.10; Rh -1.42 3.82 2.20; Rh -0.04 4.64 -0.06; Rh 4.02 -2.34 -0.06; Rh 4.00 0.78 -2.28; Rh 4.02 -0.82 2.23; Rh -4.07 2.29 -0.10; Rh 2.65 3.10 -2.29; Rh 1.32 -3.88 -2.29; Rh -2.72 3.08 -2.29; Rh -1.37 -3.87 -2.29; Rh 1.30 3.95 2.21; Rh -4.08 -0.76 2.24; Rh -4.06 0.76 -2.28; Rh 1.32 -0.78 -4.47; Rh 2.72 -3.19 2.19; Rh -0.03 1.55 -4.47; Rh -1.37 -0.76 -4.47; Ti -1.66 2.04 4.35; Ti -2.56 -0.83 4.34; Ti -0.53 -2.95 4.32; Ti 1.22 2.71 4.35; Rh 5.34 0.00 -0.06; Rh -2.72 4.61 -0.09; Rh 2.66 1.55 -4.49; Ti 3.29 0.56 4.32; Rh -0.02 -3.12 -4.48; Ti 2.44 -2.24 4.34; Rh -2.73 1.55 -4.50; N -0.87 -1.31 5.52; N -0.03 1.55 5.55; N 2.03 -0.58 5.53; Rh -4.12 3.82 2.07; Rh 5.35 -1.55 -2.26; Rh 4.00 -3.89 -2.26; Rh 4.00 -0.79 -4.46; Rh -1.36 3.86 -4.46; Rh 1.31 3.88 -4.46; Rh 2.67 -3.12 -4.45; Rh -2.71 -3.09 -4.46; Rh -4.06 -0.77 -4.46; Rh -5.50 1.55 2.18; N -2.90 0.83 5.53; Ti -4.54 1.31 4.32; N 1.18 -3.44 5.47; Rh 5.39 -3.08 2.23; N 2.87 2.24 5.52; Rh -5.41 3.09 -2.28; Rh -0.01 0.00 -6.67; Ti -1.26 0.35 6.72; Ti 1.70 -5.08 4.33; N -2.08 3.71 5.52; Ti 0.79 -1.79 6.71; Ti 1.63 1.08 6.72; Ti 5.34 -1.56 4.35; Rh 6.70 -2.32 -0.06; N -1.69 -4.22 5.47; Rh -5.40 4.65 -0.14; Rh -1.36 -2.29 -6.63; Rh -4.06 3.86 -4.45; Rh 1.36 -2.35 -6.64; Rh 2.67 -0.03 -6.67; Rh -5.42 1.54 -4.46; Rh 1.31 2.34 -6.67; Rh -1.38 2.31 -6.67; Rh -2.73 0.00 -6.67; N 4.09 -2.73 5.50; N 4.96 0.12 5.50; Ti -0.45 3.22 6.72; Ti -2.11 -2.52 6.71; Rh 5.36 -3.11 -4.46; Ti 4.55 -4.40 4.32; Ti 3.69 -1.06 6.72; Ti -3.33 2.50 6.70; N -4.95 2.99 5.47; N 0.39 -0.12 7.98; Rh 6.68 -3.87 -2.27; Rh -6.76 3.96 2.07; Rh 4.03 -2.35 -6.65; Rh -4.06 -2.30 -6.65; Rh -4.10 2.30 -6.64; Rh -0.01 4.67 -6.66; Ti -0.03 -4.66 6.67; Ti 4.53 1.79 6.70; Ti 2.86 -3.93 6.71; N -2.51 -0.85 7.97; N -1.68 2.02 7.98; N -0.44 -2.99 7.94; Rh -2.69 4.62 -6.63; N 1.21 2.74 7.98; Rh -5.43 -0.02 -6.65; Ti -6.63 3.37 4.32; N 2.45 -2.26 7.95; N 3.29 0.60 7.96; Rh -6.76 3.88 -4.45; Rh 0.08 -1.55 -8.91; Rh -1.34 0.75 -8.96; Rh 1.31 0.81 -8.96; N 6.99 -2.06 5.51; Rh 8.01 -4.63 -0.10; N -4.57 1.31 7.96; Ti 7.39 -3.74 4.33; Ti -0.85 -1.32 9.22; Ti -0.03 1.55 9.25; Ti 5.75 -3.23 6.72; Ti 6.59 -0.37 6.73; Rh -2.66 -1.50 -8.93; Ti 2.05 -0.59 9.22; Rh 2.69 -1.63 -8.92; Rh -0.06 3.08 -8.96; N 4.11 3.46 7.94; N 1.62 -5.13 7.94; N 6.16 -4.92 5.53; Ti -2.92 0.82 9.21; N 5.35 -1.56 7.96; Rh -5.40 4.66 -6.60; Rh -6.79 2.31 -6.64; Rh -2.77 3.01 -8.91; Rh -4.14 0.78 -8.92; Ti 1.21 -3.46 9.20; Ti 2.87 2.27 9.22; N 4.51 -4.42 7.97; Ti 4.09 -2.74 9.20; Ti 4.94 0.12 9.20; Rh -1.35 5.35 -8.93; N -1.24 0.33 10.45; Rh -5.40 -1.56 -8.95; N 0.82 -1.80 10.40; N 1.63 1.11 10.45; Rh -5.49 3.13 -8.80; Ti -4.98 2.98 9.20; N -2.08 -2.53 10.39; N -0.48 3.21 10.45; Rh -4.04 5.34 -8.80; N 3.70 -1.06 10.42; Ti -0.90 -1.31 -11.05; Ti -0.03 1.55 -11.07; N -3.35 2.49 10.40; Ti 2.03 -0.56 -11.04; Rh -6.82 0.79 -8.93; Ti 3.27 -5.62 9.22; N -0.03 -4.66 10.37; Ti -2.89 0.82 -11.04; N 2.84 -3.94 10.39; Rh -8.09 4.70 -6.64; N 4.53 1.81 10.39; N 7.41 -3.71 7.96; Ti 7.83 -5.38 6.71; Ti 7.00 -2.05 9.20; Ti -2.07 3.73 -11.05; Ti -3.79 -2.05 -11.06; Ti 0.77 4.39 -11.04; Ti 4.11 -2.71 -11.06; Ti 6.16 -4.89 9.21; N 5.74 -3.23 10.42; Rh -6.68 5.49 -8.80; N 6.60 -0.38 10.42; Ti -4.90 2.95 -11.05; Ti -5.78 0.09 -11.06; Rh -8.14 3.19 -8.91; Ti -4.18 5.94 -11.05; Ti 9.07 -4.19 9.20; Ti -7.86 2.22 -11.05; Rh -9.38 5.49 -8.92; N 7.83 -5.35 10.40; Ti -7.13 5.07 -11.05"}, "run_times": ["relaxations with the learned potential PET-MAD, which propose the guest's sites, 3 runs (108 to 187 atoms): 96 to 255 s each on 16 vCPUs (AMD EPYC, Intel Xeon).", "r²SCAN relaxation, 3 runs (108 to 109 atoms): 135 to 516 s each on 8 vCPUs (AMD EPYC).", "r²SCAN single point, with a search for lower electronic states, in the DFT code, 3 runs (108 to 187 atoms): 35 to 129 s each on one H200.", "r²SCAN single point, with a search for lower electronic states, in the DFT code, 7 runs (108 to 187 atoms): 1,049 to 4,077 s each on 16 vCPUs (AMD EPYC, Intel Xeon).", "PBEsol stresses of the perfect crystal, for its lattice, in the DFT code (1 atoms): 6 s on 16 vCPUs (AMD EPYC).", "PBEsol single point, with a search for lower electronic states, in the DFT code, 2 runs (108 to 187 atoms): 156 to 3,267 s each on 16 vCPUs (AMD EPYC, Intel Xeon).", "PBEsol single point, with a search for lower electronic states, in the DFT code, 4 runs (108 to 188 atoms): 25 to 145 s each on one H100.", "RPBE stresses of the perfect crystal, for its lattice, in the DFT code (1 atoms): 5 s on 16 vCPUs (AMD EPYC).", "RPBE single point, with a search for lower electronic states, in the DFT code, 2 runs (108 to 187 atoms): 196 to 2,294 s each on 16 vCPUs (AMD EPYC, Intel Xeon).", "RPBE single point, with a search for lower electronic states, in the DFT code, 2 runs (108 to 187 atoms): 24 to 74 s each on one H200.", "r²SCAN relaxation (187 atoms): 13 s on one H200.", "r²SCAN relaxation, 8 runs (187 atoms): 204 to 435 s each on 16 vCPUs (AMD EPYC, AMD EPYC 9755, Intel Xeon).", "r²SCAN single point, with a search for lower electronic states, in the DFT code, in which at least one calculation stopped for want of memory: 75 s on 16 vCPUs (Intel Xeon).", "r²SCAN single point, with a search for lower electronic states, in the DFT code (187 atoms): 1,522 s on 32 vCPUs (AMD EPYC).", "PBEsol single point, with a search for lower electronic states, in the DFT code, 2 runs (187 atoms): 68 to 77 s each on one H200.", "r²SCAN relaxation, 6 runs (187 to 188 atoms): 45 to 63 s each on one H100.", "r²SCAN relaxation, in which at least one calculation stopped for want of memory, 3 runs: 648 to 879 s each on 16 vCPUs (AMD EPYC, Intel Xeon).", "r²SCAN single point, with a search for lower electronic states, in the DFT code, 4 runs (187 to 188 atoms): 89 to 335 s each on one H100.", "RPBE single point, with a search for lower electronic states, in the DFT code, 4 runs (187 to 188 atoms): 54 to 139 s each on one H100."]}